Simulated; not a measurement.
{"formula": "Ca4PuSe5", "space_group": "I4/mmm", "property": "plasma frequency and Fermi velocity", "method": {"name": "r²SCAN+rVV10", "program": "The DFT code and BoltzTraP2 26.3.1", "known_error": "In our tests on 28 metals, its plasma frequencies missed the measured ones by 13% in the median and were mostly too high, most of all in the magnets Fe and FeSn, at 1.7 and 2.6 times the measured."}, "notes": ["BoltzTraP2 interpolated the bands from 306 irreducible k-points. The sums over the Fermi surface are at 300 K, without spin–orbit coupling. The plasma frequency is Drude's, unscreened. All electrons are taken to have one mean free path λ, which isn't calculated. Correlations that make electrons heavier are left out.", "In reality an actinide's 5f bands are much changed by spin–orbit coupling and by correlation, which are left out, so these figures are only a rough guide wherever those bands reach the Fermi level.", "These are the figures of the magnetic order that is given, and can change much with that order.", "The remaining notes are on the crystal's structure and ground state.", "A partly filled 5f shell has several states in r²SCAN, and a calculation can end in one that is up to 0.1 eV per atom above the lowest, with another gap and another ranking of the magnetic orders. In our tests, r²SCAN's volumes for metals with moments on plutonium ran from 6% too small to 10% too large.", "The ground state's moments on plutonium are the spins alone, without the orbital moments that spin–orbit coupling brings. The real moments on plutonium, and their order, may be quite different, and in many such metals they vanish.", "DFT can miss strong correlation in the 5f bands of plutonium, so the real states at the Fermi level may be quite different.", "r²SCAN+rVV10 can give a metal moments that are too large, or that the real one lacks, and can choose the wrong order."], "caution": "Some of these results are doubtful; see the notes after them.", "values": {"plasma_frequency_eV": 0.94, "rms_fermi_velocity_1e5_m_per_s": 2.38, "resistivity_times_mean_free_path_1e-16_ohm_m2": 140, "lowest_plasma_frequency_eV": 0.19, "highest_plasma_frequency_eV": 1.14, "resistivity_times_mean_free_path_along_best_axis_1e-16_ohm_m2": 94.5, "resistivity_times_mean_free_path_along_worst_axis_1e-16_ohm_m2": null}, "structure": {"cell": {"a": 4.173, "c": 29.654}, "sites": [["Ca", "4e", 0, 0, 0.2005], ["Ca", "4e", 0, 0, 0.3994], ["Pu", "2a", 0, 0, 0], ["Se", "2b", 0, 0, 0.5], ["Se", "4e", 0, 0, 0.101], ["Se", "4e", 0, 0, 0.3]], "relaxed_in": "r²SCAN+rVV10", "starting_structure": "a calculated one from the Alexandria database"}, "ground_state": {"method": "r²SCAN+rVV10", "program": "dft", "energy_above_hull_meV_per_atom": 18, "magnetic_order": "antiferromagnetic", "kind_of_order_is_decided_in_this_method": false}, "notes_on_the_results": {"notes": ["The plasma frequency is 1.14 eV in the ab plane and 0.19 along c, with a root mean square of 0.94. On their own k-mesh, these sums have 0.15 states per eV and atom at the Fermi level.", "The resistivity times λ is 94.5 × 10⁻¹⁶ Ω m² in the ab plane and 2900 along c, with a harmonic mean of 140. A product of over 999 isn't given as a value, since it is only rough, and the k-mesh's noise can make it far too low.", "A plasma frequency under 0.2 eV may be mostly the k-mesh's noise.", "In this method it has few carriers, whose number rests on a slight overlap of the bands, so these figures are only rough.", "The remaining notes are on the crystal's structure and ground state.", "The magnetic order is undecided, since the lowest states are too close to rank with confidence.", "Spin–orbit coupling takes the ground state's density of states at the Fermi level from 0.16 to 0.58 per eV per atom. So large a change may come from a sharp peak, and is then unreliable."]}, "run_times": {"this_property": ["r²SCAN+rVV10 single point with band energies, 7 runs (20 atoms, 200 k-points, spin-polarised): from 2.1 min (bands at 28 k-points) to 12 min (bands at 306 k-points) on 16 vCPUs (Intel Xeon), summing to 42 min.", "BoltzTraP2, band interpolation and Boltzmann transport, 4 runs (20 atoms, 16 bands): from 2 s (28 irreducible k-points) to 5 s (306 irreducible k-points) on 4 vCPUs (AMD EPYC), summing to 12 s.", "Together these used 11 vCPU-hours."]}}